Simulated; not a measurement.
{"formula": "FeGaAl", "space_group": "Pmmm", "property": "altermagnetism and spin splitting", "method": {"name": "r²SCAN", "program": "dft", "known_error": "Its classing of a given order agreed with a second analysis for all 137 antiferromagnets in our tests, so it is as sure as the calculated order and structure."}, "notes": ["The remaining notes are on the crystal's structure and ground state.", "r²SCAN puts the magnetic metals Cr, Fe and Co too low in energy beside many of their compounds, so one that has been made can seem unstable, most of all where that element is among its competing phases.", "r²SCAN can give a metal moments that are too large, or that the real one lacks, and can choose the wrong order."], "values": {"is_altermagnet": false, "largest_spin_moment_within_a_sphere_μB": 1.92}, "structure": {"cell": {"a": 2.6, "b": 4.205, "c": 4.24}, "sites": [["Fe", "1a", 0, 0, 0], ["Ga", "1f", 0.5, 0.5, 0], ["Al", "1d", 0.5, 0, 0.5]], "relaxed_in": "r²SCAN", "starting_structure": "a calculated one from the Alexandria database"}, "ground_state": {"method": "r²SCAN", "program": "dft", "energy_above_hull_meV_per_atom": 12, "magnetic_order": "antiferromagnetic"}, "notes_on_the_results": {"notes": ["In the calculated order, spins are parallel out to 2.60 Å, and opposed in all of the Fe–Fe pairs at 4.21 Å and in all at 4.24 Å. The real crystal's pattern can be another.", "It isn't an altermagnet, since a translation takes one spin's atoms to the other's, which makes the two spins' bands the same at every k-point. None of the orders that were searched is one."]}}